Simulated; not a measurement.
{"formula": "FeTiRuO6", "space_group": "P-31c", "property": "Bader charges", "method": {"name": "r²SCAN+U (U = 2.5 eV on Fe and 1.4 eV on Ti), with Bader's analysis of the density", "program": "our DFT code", "known_error": "In our tests on over 100 crystals, our DFT code's and VASP's mean charges of an element differed by 0.01 e in the median, and by about 0.3 e at most, in perchlorates, where our DFT code's match a calculation with all the electrons."}, "notes": ["A Bader charge is not an oxidation state: in a salt it's usually smaller, and in an alloy it also counts how the atoms share the space.", "Our own script averages the atoms' charges, and gives any maximum of the density on a bond between two like atoms of a non-metal or metalloid to those atoms.", "The remaining notes are on the crystal's structure and ground state.", "r²SCAN+U can choose the wrong magnetic order, or give one to a crystal that really has none."], "caution": "The crystal's structure or ground state is in some doubt; see the notes after the results.", "structure": {"cell": {"a": 4.961, "c": 8.775}, "sites": [["Fe", "2b", 0, 0, 0], ["Ti", "2c", "1/3", "2/3", 0.25], ["Ru", "2d", "2/3", "1/3", 0.25], ["O", "12i", -0.0012, 0.3397, 0.1294]], "relaxed_in": "r²SCAN+U (U = 2.5 eV on Fe and 1.4 eV on Ti)", "starting_structure": "a calculated one from the Alexandria database"}, "values": {"mean_charges_e": {"Fe": 2.0, "Ti": 2.37, "Ru": 2.11, "O": -1.08}, "mean_basin_volumes_Å3": {"Fe": 7.8, "Ti": 6.7, "Ru": 9.7, "O": 11.6}}, "ground_state": {"method": "r²SCAN+U", "program": "our DFT code", "energy_above_hull_meV_per_atom": 46, "magnetic_order": "ferrimagnetic"}, "notes_on_the_results": {"notes": ["The remaining notes are on the crystal's structure and ground state.", "The crystal has moments on Ru, which has no U, and in our tests on such compounds the gap in r²SCAN+U was typically a third of HSE06's.", "The ground state leaves out spin–orbit coupling, which is strong on Ru, and can change or remove the moments, and with them the order and any gap."]}, "run_times": {"this_property": ["Our DFT code, r²SCAN+U single point with Bader charges (18 atoms, 320 k-points, spin-polarised): 25 s on 16 vCPUs (AMD EPYC)."]}}